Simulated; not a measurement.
{"material": "amorphous Fe₆₉P₂₄B₇", "nominal_atomic_percent": {"B": 7.0, "Fe": 69.0, "P": 24.0}, "how_its_cells_were_made": "The learned potential PET-OMat-S 1.0 cooled 4 melts of about 100 atoms (starting temperature 2100 to 2400 K) at 58 to 67 K/ps, with its pressure corrected to DFT's, to 45% of their starting temperature, and then to 300 K in a few ps. VASP, in r²SCAN at one k-point, with collinear spin from a ferromagnetic start, then relaxed each glass's atoms and volume at 0 K. So fast a quench leaves more disorder than a real glass has, and the composition may really crystallise or unmix.", "cell": "Number 4 of 4. One cell's values scatter about the glass's.", "atoms_in_the_cell": {"B": 7, "Fe": 71, "P": 25}, "structure": {"method": "A learned potential's quench, relaxed in r²SCAN by VASP.", "cubic_cell_side_angstrom": 10.548, "positions_angstrom": {"B": [[7.34, 6.29, 8.74], [10.48, 5.95, 7.19], [1.37, 0.52, 10.26], [2.96, 4.17, 4.16], [5.84, 8.65, 6.82], [5.24, 5.51, 0.36], [8.75, 7.76, 5.53]], "Fe": [[8.98, 8.34, 0.94], [9.56, 1.91, 6.32], [7.43, 7.48, 7.12], [1.36, 5.2, 3.39], [8.62, 0.95, 8.37], [6.64, 1.64, 3.08], [9.61, 4.27, 2.0], [8.25, 9.68, 6.23], [6.08, 5.65, 2.44], [0.31, 4.21, 8.26], [1.84, 2.67, 10.38], [4.37, 7.24, 6.12], [6.01, 1.92, 9.55], [4.16, 9.55, 7.66], [2.68, 0.56, 1.25], [5.6, 0.72, 1.08], [6.61, 10.23, 7.9], [10.15, 4.41, 5.8], [2.06, 5.29, 5.92], [4.25, 4.22, 5.89], [7.99, 5.83, 5.16], [3.93, 8.51, 4.05], [7.47, 4.01, 3.49], [4.12, 0.72, 3.27], [10.48, 6.71, 5.21], [8.13, 0.01, 1.91], [7.25, 1.35, 5.78], [2.93, 2.3, 5.27], [1.05, 0.68, 5.74], [1.89, 8.53, 6.34], [7.17, 2.75, 7.68], [8.16, 8.66, 9.06], [0.64, 1.48, 8.49], [4.88, 3.55, 3.55], [6.44, 7.83, 4.86], [6.23, 5.39, 7.09], [4.16, 3.94, 9.99], [5.3, 10.07, 5.45], [9.42, 6.41, 9.16], [3.24, 1.03, 9.35], [3.36, 6.47, 10.24], [5.86, 9.45, 2.83], [1.54, 9.62, 8.52], [6.62, 4.47, 9.51], [9.37, 0.63, 4.12], [6.39, 9.01, 0.25], [8.06, 2.36, 0.4], [3.87, 5.53, 7.99], [5.55, 7.5, 8.91], [2.5, 7.23, 1.97], [2.55, 2.79, 2.75], [3.63, 4.89, 1.76], [10.05, 8.01, 7.27], [1.22, 9.06, 0.76], [7.2, 6.54, 0.19], [0.14, 7.26, 2.62], [3.85, 6.06, 3.9], [10.5, 9.1, 4.9], [0.32, 1.31, 1.83], [9.95, 10.48, 10.29], [1.8, 9.45, 3.22], [1.28, 6.7, 8.59], [8.47, 8.52, 3.63], [4.88, 1.51, 7.13], [8.54, 4.92, 7.61], [0.26, 2.84, 4.08], [5.81, 3.37, 1.26], [2.81, 3.07, 7.83], [4.88, 7.38, 1.31], [3.44, 8.95, 10.21], [1.03, 5.65, 0.53]], "P": [[8.86, 2.23, 2.62], [3.9, 2.39, 1.06], [9.07, 3.09, 9.02], [1.92, 7.37, 4.32], [7.65, 4.56, 1.08], [5.84, 5.41, 4.76], [9.62, 5.27, 3.82], [1.05, 3.72, 1.63], [3.75, 9.31, 1.92], [1.77, 1.02, 3.67], [1.07, 2.92, 6.45], [10.17, 9.57, 2.47], [2.82, 0.62, 7.04], [2.17, 4.72, 9.33], [5.17, 1.89, 4.97], [3.18, 7.71, 8.17], [7.07, 7.73, 2.12], [10.23, 10.28, 7.19], [5.08, 3.57, 8.01], [10.48, 8.34, 9.56], [7.67, 0.19, 10.24], [7.27, 10.28, 4.24], [9.46, 6.17, 0.85], [8.05, 3.57, 5.78], [5.1, 10.35, 9.47]]}}, "density": {"method": "The volume that VASP's r²SCAN gave after the learned potential's quench.", "known_error": "Against 31 measured amorphous metals it was 3% high on average, and its root-mean-square error in a change was 9%.", "g_per_cm3": 6.81}}